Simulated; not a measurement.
{"film": "amorphous InGaZnO₄ of low density (5.53 g/cm³)", "defect": "an oxygen vacancy", "method": "Plane-wave PAW DFT in VASP 6.6.1, with the potentials In_d, Ga_d_GW, Zn, O and H, at 450 eV, in a periodic amorphous cell of about 72 metal atoms, made self-consistent at the one k-point (¼, ¼, ¼). Each run begins with a rough one in PBEsol, which in a charged cell gives a BRMIX warning, as it starts from neutral atoms. Every run is a single point at a structure that r²SCAN relaxed in our DFT code, in a cell that a learned potential had quenched. A defect's structure is a minimum from a search about one site. It needn't be the lowest there, nor its charge the stable one. The cell has one defect for about 100 O, and a uniform background cancels any charge. Its O are matched to the perfect film's by the least movement, which also names any vacant site, and a distance from the defect is from the nearest of that site and its H. r²SCAN and LAK are meta-GGAs, and HSE06 is a screened hybrid. A quadrupole coupling, as NMR sees it, is C_Q = eQV_zz/h, where V_zz is the largest principal value in size of the electric field gradient at the nucleus, with the atoms at rest and no spin. η is that tensor's asymmetry, from 0 to 1, and near 1 the sign of C_Q means little. Q is 2.85783 for ²H, −25.58 for ¹⁷O, 772 for ¹¹⁵In, 107 for ⁷¹Ga and 122 for ⁶⁷Zn, in mb (Pyykkö, Mol. Phys. 116, 1328, 2018), the last good to 8%. The cores are frozen, so their polarisation is left out. The atoms described are any H, any hydroxyl's O, the nearest metal to any H on metal and, where electrons are trapped, the nearby metal or pair of metals whose spheres gain most s electrons in r²SCAN. Beside an H, those must also match the metals that hold the electrons in our DFT code. If that leaves no O or no metal, the most changed one is added, which is that within 4 Å whose 1s level the defect moves most, up or down. In, Ga and Zn count as bonded to O within 2.65, 2.35 and 2.5 Å, and to H within 2.45, 2.2 and 2.25, and H to O within 1.3.", "film's_making": "The film is modelled by 8 cubic, periodic and stoichiometric cells of 168 atoms, with no surface and no hydrogen of their own. A learned potential cooled each from a melt, at 10 K/ps from 1,900 to 700 K, in a swollen box that it then released, which left it less dense, with wider voids. r²SCAN relaxed the cells to zero pressure, though a cube keeps a shear stress of about 1 GPa, and aged them: it put a vacancy (neutral, and +2) or a proton at each O, or a hydride beside each metal atom, relaxed, undid that and relaxed again, and kept any form that was over 0.04 eV lower with no O–O or metal–metal bond. A wider search can still find lower ones. A sputtered or ALD film isn't made so, and its structure may differ.", "known_errors": "Against PySCF's r²SCAN with all electrons in 11 small molecules, the gradients at In, Ga and Zn were on average 10 to 12% too small with the usual potentials, and 2 to 4% with semicore ones, which free the next s and p shells. With either they were about 4% too small at O, and 3% too large at H. In four cells of amorphous InGaZnO₄, semicore potentials raised In's by 10%, Ga's by 9% and Zn's by 4%. No value here is corrected for that. In five defects' cells with the usual potentials, a cutoff of 600 eV or four k-points moved an element's in r²SCAN by under 1% on average. No larger cell was tried, and no second code has repeated a film.", "lab_check": "Against seven measured couplings of Zn, Ga and O in crystalline oxides and hydroxides, r²SCAN's median miss was 20%, which misses our bar of 15%, LAK's 20% and HSE06's 18%. r²SCAN's were 20 to 26% too small at three Ga, 43% at the one Zn, and up to 17% too large at three O. With semicore potentials, which we tried afterwards, its median miss was 18%. We found none at In or H, or in a film.", "series": "Quadrupole couplings: oxygen vacancies in amorphous InGaZnO₄ of low density (5.53 g/cm³)", "cell": {"name": "cell 5, site 101", "atoms_with_no_defect": "In24 Ga24 Zn24 O96", "side_Å": 13.09, "film's_density_g/cm³": 5.53}, "charge": "+2", "metals_about_the_vacant_site_in_the_perfect_film": "In2Ga", "atoms_within_4_Å_of_the_defect_or_described_below,_by_their_numbers_in_this_cell,_xyz_in_Å": "the vacant site: 0.00 0.00 0.00; In 14: -1.46 -1.39 0.66; O 72: 1.97 0.68 -1.08; O 114: 0.60 -2.13 0.87; In 6: 2.08 -1.28 -0.52; Ga 46: 0.64 1.80 -1.78; O 110: -0.90 -0.62 2.53; O 157: 0.23 2.80 -0.34; O 128: -0.32 0.63 -2.75; O 113: -1.44 -2.34 -1.36; Ga 26: 0.64 -1.56 2.73; O 111: -2.02 2.08 1.53; O 146: -3.27 -0.60 0.06; O 82: 1.42 -2.86 -1.61; O 103: -2.42 2.38 -1.19; O 164: 2.14 -0.54 2.86; Zn 62: -1.30 1.19 3.15; Ga 36: -1.54 3.34 0.26; Zn 51: -3.46 1.29 0.09; Zn 65: -2.09 1.40 -2.90; Zn 71: 1.91 1.38 3.05; O 131: 2.48 2.58 1.58; Ga 41: -0.50 -2.51 -2.96; In 3: 3.36 2.07 -0.46; Zn 61: -3.14 -1.40 -1.98", "about_this_form": ["The perfect film here is a lower form of the cell, to which the search for this defect led.", "The film doesn't go back once this defect is undone, so its changes include a lasting rearrangement."], "nuclei": [{"nucleus": "¹⁷O of atom 72", "is": "the most changed O within 4 Å", "neighbours_(and_how_many_O_each_metal_has)": "Ga at 1.88 Å (4 O), In at 2.04 Å (4 O), In at 2.07 Å (5 O)", "from_the_defect_Å": 2.35, "in_the_perfect_film": "Ga at 1.87 Å (4 O), In at 2.02 Å (5 O), In at 2.14 Å (5 O)", "moved_from_there_Å": 0.3, "in_the_perfect_film_in_r²SCAN": {"C_Q_MHz": 3.85, "η": 0.57}, "C_Q_MHz": {"r²SCAN": 6.0, "LAK": 5.47, "HSE06": 6.28}, "η": {"r²SCAN": 0.81, "LAK": 0.86, "HSE06": 0.81}}, {"nucleus": "⁷¹Ga of atom 46", "is": "the most changed metal within 4 Å", "neighbours": "O at 1.80, 1.80, 1.88 and 1.91 Å; nearest metal Zn at 2.97 Å", "from_the_defect_Å": 2.62, "in_the_perfect_film": "O at 1.80, 1.80, 1.86 and 1.87 Å; nearest metal In at 3.00 Å", "moved_from_there_Å": 0.75, "in_the_perfect_film_in_r²SCAN": {"C_Q_MHz": 18.0, "η": 0.93}, "C_Q_MHz": {"r²SCAN": -27.8, "LAK": -27.7, "HSE06": -28.9}, "η": {"r²SCAN": 0.76, "LAK": 0.74, "HSE06": 0.73}}], "other_atoms_within_4_Å": {"columns": "the atom (and its neighbours), its distance from the defect in Å, C_Q in MHz in the perfect film in r²SCAN, the same here in r²SCAN, LAK and HSE06, and η here in r²SCAN", "rows": ["In 14 (5 O, was 6 O) 2.12 291 244 239 264 0.99", "O 114 (In2GaZn) 2.38 -2.73 -0.78 -0.76 -0.87 0.57", "In 6 (4 O, was 5 O) 2.50 250 311 306 329 0.47", "O 110 (InGaZn, was In2GaZn) 2.75 -2.78 4.73 4.35 4.97 0.24", "O 157 (InGa2) 2.83 5.48 5.45 5.03 5.67 0.50", "O 128 (Ga2Zn) 2.84 5.21 3.86 3.60 4.01 0.44", "O 113 (In2GaZn) 3.06 -2.62 -2.54 -2.40 -2.66 0.80", "Ga 26 (4 O) 3.21 12.2 21.2 21.1 22.2 0.34", "O 111 (GaZn3) 3.28 -2.60 -2.58 -2.35 -2.75 0.55", "O 146 (In2Zn2, was In2Zn) 3.33 4.55 2.89 2.70 3.06 0.40", "O 82 (InGaZn, was InGa2Zn) 3.57 3.22 -3.57 -3.27 -3.80 0.88", "O 103 (GaZn3) 3.59 2.67 2.65 2.47 2.77 0.27", "O 164 (GaZn2) 3.61 4.95 5.58 5.14 5.78 0.41", "Zn 62 (4 O) 3.61 17.7 -12.7 -12.8 -13.5 0.62", "Ga 36 (5 O) 3.69 9.8 11.1 11.0 11.4 0.16", "Zn 51 (4 O) 3.69 34.0 27.3 28.1 27.7 0.56", "Zn 65 (4 O) 3.84 19.5 17.4 17.6 17.8 0.93", "Zn 71 (4 O) 3.85 24.4 22.4 22.8 22.9 0.15", "O 131 (In3Zn) 3.91 2.44 2.24 2.04 2.39 0.50", "Ga 41 (4 O) 3.91 26.2 -24.3 -24.5 -25.3 0.36", "In 3 (5 O) 3.97 -304 246 244 -258 0.99", "Zn 61 (5 O, was 4 O) 3.97 -22.9 -28.6 -28.9 -29.8 0.33"]}, "run_times": ["r²SCAN ground state, with core levels and field gradients, in VASP, 2 runs (167 to 168 atoms): 627 to 809 s each on 16 vCPUs (AMD EPYC).", "LAK ground state, with core levels and field gradients, in VASP (167 atoms): 949 s on 16 vCPUs (AMD EPYC).", "HSE06 ground state, with core levels and field gradients, in VASP (167 atoms): 2,902 s on 16 vCPUs (Intel Xeon)."]}